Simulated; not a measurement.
{"formula": "Rb3KBr4", "space_group": "Cmmm", "property": "refractive index and optical absorption", "method": {"name": "r²SCAN+rVV10 by independent particles, moved to HSE06's gap, without excitons, local fields, phonons or spin–orbit coupling", "program": "dft", "known_error": "In our tests on 54 crystals with direct gaps over 1.2 eV, it missed the refractive index measured below the gap by 3% on average, while Abbe numbers were about a quarter too high, and absorption near the edge was often only half the measured."}, "notes": ["The onsets rest on HSE06's gap, which is too narrow in such halides, and leave out excitons, which lower a real edge and so take back part of that error. In our tests on five, that gap lay from 1.5 eV under the measured edge of absorption to 0.3 above it.", "The remaining notes are on the crystal's structure and ground state.", "The gap of a halide in r²SCAN+rVV10 is typically 25 to 35% too narrow, by our tests."], "caution": "Some of these results are doubtful; see the notes after them.", "values": {"refractive_index_at_long_wavelengths": 1.6, "electronic_permittivity": 2.57, "refractive_index_at_589_nm": 1.63, "birefringence_at_long_wavelengths": 0.0, "birefringence_at_589_nm": 0.0, "abbe_number": 39, "onset_of_direct_absorption_at_1_per_μm_eV": 5.56, "onset_above_band_gap_eV": 0.01, "onset_of_direct_absorption_at_10_per_μm_eV": 6.33, "direct_absorption_at_589_nm_per_μm": 0, "efficiency_of_an_ideal_solar_cell_0.5_μm_thick_by_direct_absorption_percent": 0.0}, "structure": {"cell": {"a": 9.585, "b": 13.547, "c": 4.787}, "sites": [["Rb", "2a", 0, 0, 0], ["Rb", "4f", 0.25, 0.25, 0.5], ["K", "2b", 0.5, 0, 0], ["Br", "4h", 0.2584, 0, 0.5], ["Br", "4i", 0, 0.2544, 0]], "relaxed_in": "r²SCAN+rVV10", "starting_structure": "a calculated one from the Alexandria database"}, "ground_state": {"method": "r²SCAN+rVV10", "program": "dft", "energy_above_hull_meV_per_atom": 6, "magnetic_order": "none"}, "notes_on_the_results": {"notes": ["Every transition is moved up by 0.66 eV, which makes the least direct gap 5.55 eV, as in HSE06. That is also its band gap.", "The transition across r²SCAN+rVV10's least direct gap, at Γ, is allowed: its Kane energy 2|p|²/m is 6.98 eV, as a mean over polarisations (7.0 along a, 7.1 along b and 6.9 along c). That is summed over the 3 transitions within about 0.03 eV of the lowest.", "Up to 13 eV, the mean ε₂, smoothed by 0.1 eV, has peaks of 4.3 at 8.2 eV and 4.5 at 10.6 eV.", "Spin–orbit coupling, which is left out, narrows the least direct gap by 0.18 eV, and may move the onsets by as much."]}, "run_times": {"this_property": ["HSE06 single point with band energies (8 atoms, 16 k-points, bands at 1 k-point): 6 s on 16 vCPUs (AMD EPYC).", "r²SCAN+rVV10 single point with independent-particle optics (8 atoms, 54 k-points, 85 bands, k·p interpolation between the k-points): 32 s on 4 vCPUs (AMD EPYC).", "r²SCAN+rVV10 single point with independent-particle optics (8 atoms, 54 k-points, 1 k-point for the optics, 28 empty bands): 19 s on 4 vCPUs (AMD EPYC).", "Together these used 5.0 vCPU-minutes."]}}